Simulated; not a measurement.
{"material": "amorphous Si₇₁N₂₃C₆ at 2.488 g/cm³", "family": "covalent amorphous films", "design": {"base": "Si", "second": "N", "second_percent": 23, "third": "C", "third_percent": 6, "fourth": null, "fourth_percent": 0, "packing": 97}, "nominal_atomic_percent": {"C": 6.0, "N": 23.0, "Si": 71.0}, "method": "One cell of this glass, which learned potentials quenched from the melt and DFT then relaxed. One cell's values scatter about the glass's. Springs hindered gas molecules from forming while it was hot, and where there is Si they also hinder any O from bonding to C or H. The density is an input. So fast a quench leaves far more dangling bonds than a real film has, and the composition may really crystallise or unmix. VASP then calculated the cells in r²SCAN+rVV10 at one k-point, without spin. A cell counts as relaxed if no force is over 0.15 eV/Å. A learned potential proposes how the ions follow a strain or a field, and directions in which it slides are pinned. That can leave one cell's modulus a fifth too high. The moduli are Voigt's averages, an upper bound. Neighbours are counted within 0.4 Å of the sum of their covalent radii but not across four-membered rings, and their means are over the atoms other than hydrogen. The mean bond length averages each kind of bond's median, and leaves out bonds to hydrogen. The formation energy is from the elements' crystals and molecules, whose runs had their own cutoff and k-meshes, with no correction. The electrons' responses are plain r²SCAN's. The spectrum is of independent electrons on a finer mesh, with the empty bands raised by HSE06's shift. The index is at 633 nm, from ε∞ in a finite field, with that spectrum's dispersion. A defect's absorption can pull a cell's index below √ε∞.", "check_against_measurements": {"summary": "Against measurements on deposited films, at their measured densities, this method's mean error, and its root-mean-square error in a change, were: Young's modulus 15% high and 31% (9 cases, and 4 with no value); index 31% high and 76% (10 cases, and 7 with no value); dielectric constant κ 4% low and 23% (13 cases, and 1 with no value). Over amorphous materials of all sorts, they were 1% high and 2% for 50 bond lengths, and 1% high and 13% for 53 coordination numbers. The index did no better than predicting no change. No formation energy or thermal conductivity was compared.", "properties": {"Young's modulus": {"bar": "missed, with an error in a change of 31%, against a bar of 22% and 143% for predicting no change", "least_change_taken_as_resolved": "37%"}, "dielectric constant κ": {"bar": "missed, with an error in a change of 23%, against a bar of 15% and 40% for predicting no change", "least_change_taken_as_resolved": "27%"}, "mean bond length": {"bar": "missed, with an error in a change of 2.7% among films, against a bar of 2% and 22% for predicting no change", "least_change_taken_as_resolved": "4%"}, "mean coordination number": {"bar": "missed, with an error in a change of 13% (15% among films), against a bar of 10% and 69% for predicting no change", "least_change_taken_as_resolved": "17%"}}, "failed": {"refractive index": "an error in a change of 76%, against a bar of 3.5% and 18% for predicting no change"}}, "doubts": ["Its gap in r²SCAN is under 0.25 eV on the spectrum's finer mesh, and defect levels often inflate such a cell's ε∞, which here is 11.1."], "atoms_in_the_cell": {"C": 6, "N": 24, "Si": 73}, "density_g_per_cm3": 2.488, "youngs_modulus_gpa": 160.428, "mean_coordination": 3.728, "mean_bond_length_angstrom": 2.096, "formation_energy_ev_per_atom": -0.233, "pressure_gpa": -2.839, "static_dielectric_constant": 14.531, "refractive_index": 3.428, "bulk_modulus_gpa": 96.226, "shear_modulus_gpa": 65.634, "electronic_dielectric_constant": 11.064, "hse06_gap_between_levels_at_gamma_ev": 0.665, "failures": [], "structure_from_the_learned_potential": {"cubic_cell_side_angstrom": 11.795, "positions_angstrom": {"C": [[8.246, 10.965, 9.483], [5.595, 9.471, 4.658], [9.338, 2.212, 10.206], [2.796, 9.234, 11.031], [7.797, 0.477, 5.619], [6.668, 0.591, 4.868]], "N": [[5.255, 11.402, 2.402], [10.457, 6.882, 10.838], [7.247, 8.22, 8.979], [6.718, 3.601, 10.353], [9.744, 11.771, 0.282], [0.993, 9.505, 8.713], [4.422, 7.335, 9.494], [11.557, 4.45, 10.691], [3.754, 6.791, 0.449], [8.4, 4.893, 11.613], [0.065, 11.122, 1.951], [10.064, 8.897, 8.85], [1.466, 7.06, 10.303], [8.92, 9.102, 11.564], [6.523, 1.101, 9.389], [11.606, 8.029, 6.431], [5.391, 8.796, 7.163], [10.885, 2.488, 0.817], [11.647, 9.321, 11.279], [5.255, 10.138, 9.618], [8.119, 9.615, 6.718], [11.201, 6.074, 8.42], [10.707, 5.289, 1.427], [6.905, 11.169, 11.731]], "Si": [[2.538, 9.441, 1.078], [0.326, 8.378, 4.759], [10.245, 8.569, 10.59], [2.357, 5.856, 7.079], [3.665, 10.634, 10.193], [8.3, 1.012, 9.033], [1.198, 10.582, 5.009], [0.315, 2.593, 8.059], [11.66, 4.06, 0.62], [1.851, 6.648, 3.705], [7.64, 2.157, 1.645], [9.545, 5.414, 8.377], [3.261, 2.615, 5.095], [7.499, 6.482, 8.901], [3.519, 11.364, 1.906], [0.815, 1.072, 9.803], [3.684, 3.51, 9.241], [11.379, 9.269, 7.722], [0.014, 6.089, 10.068], [10.003, 2.102, 2.349], [7.473, 6.582, 5.364], [11.064, 11.115, 6.245], [4.102, 5.834, 8.58], [1.59, 2.203, 3.372], [2.102, 3.364, 1.283], [10.57, 1.319, 11.3], [4.325, 4.177, 1.972], [9.593, 6.043, 0.299], [10.448, 8.339, 2.872], [3.315, 7.546, 2.041], [6.039, 5.514, 7.2], [5.703, 2.269, 4.958], [1.18, 8.832, 10.29], [8.548, 10.769, 11.334], [8.441, 9.435, 8.449], [8.111, 3.164, 11.329], [10.167, 5.913, 2.991], [5.196, 8.009, 3.479], [8.536, 1.731, 6.806], [6.481, 11.282, 10.028], [2.406, 3.467, 7.201], [6.7, 3.28, 6.908], [6.854, 5.28, 10.806], [11.286, 2.793, 4.288], [8.656, 8.038, 1.122], [6.075, 0.414, 1.041], [5.526, 8.603, 8.867], [10.846, 1.655, 6.333], [3.204, 7.46, 10.762], [6.734, 8.779, 6.048], [10.489, 3.585, 9.481], [3.981, 0.661, 11.691], [6.277, 10.913, 3.709], [7.754, 5.594, 3.233], [3.163, 7.38, 5.516], [0.21, 9.524, 1.222], [2.518, 2.3, 10.985], [8.732, 10.156, 3.26], [6.687, 7.23, 1.947], [1.395, 11.708, 2.993], [6.385, 3.53, 3.025], [5.896, 2.695, 9.148], [3.44, 4.79, 4.044], [10.19, 11.635, 2.012], [8.842, 4.862, 6.226], [5.078, 6.162, 4.982], [1.964, 11.01, 8.584], [5.234, 5.886, 0.665], [8.892, 10.712, 5.558], [0.113, 6.36, 6.883], [10.885, 4.992, 5.044], [2.894, 11.413, 6.407], [4.209, 9.473, 6.035]]}}, "structure_relaxed_by_dft": {"cubic_cell_side_angstrom": 11.795, "positions_angstrom": {"C": [[8.249, 10.953, 9.504], [5.562, 9.448, 4.659], [9.338, 2.212, 10.189], [2.797, 9.249, 11.035], [7.801, 0.463, 5.587], [6.657, 0.569, 4.841]], "N": [[5.227, 11.41, 2.394], [10.46, 6.877, 10.822], [7.255, 8.218, 8.966], [6.715, 3.601, 10.306], [9.736, 11.773, 0.291], [1.002, 9.507, 8.712], [4.417, 7.322, 9.506], [11.557, 4.441, 10.676], [3.754, 6.812, 0.463], [8.374, 4.9, 11.592], [0.045, 11.137, 1.932], [10.071, 8.905, 8.847], [1.467, 7.061, 10.319], [8.924, 9.089, 11.594], [6.51, 1.076, 9.417], [11.657, 8.047, 6.426], [5.376, 8.773, 7.172], [10.869, 2.491, 0.818], [11.649, 9.309, 11.285], [5.251, 10.117, 9.632], [8.101, 9.634, 6.723], [11.215, 6.092, 8.411], [10.698, 5.286, 1.394], [6.906, 11.157, 11.751]], "Si": [[2.551, 9.437, 1.085], [0.375, 8.424, 4.768], [10.243, 8.565, 10.59], [2.376, 5.831, 7.131], [3.668, 10.643, 10.184], [8.281, 0.994, 9.03], [1.203, 10.632, 5.008], [0.292, 2.576, 8.058], [11.659, 4.053, 0.603], [1.841, 6.629, 3.732], [7.612, 2.195, 1.631], [9.558, 5.425, 8.325], [3.246, 2.604, 5.083], [7.51, 6.483, 8.863], [3.497, 11.368, 1.894], [0.79, 1.05, 9.819], [3.654, 3.472, 9.266], [11.387, 9.279, 7.718], [0.02, 6.085, 10.061], [9.97, 2.128, 2.348], [7.687, 6.695, 5.338], [11.05, 11.131, 6.235], [4.13, 5.794, 8.608], [1.565, 2.2, 3.371], [2.088, 3.382, 1.299], [10.564, 1.316, 11.299], [4.314, 4.226, 1.975], [9.581, 6.04, 0.263], [10.523, 8.345, 2.878], [3.293, 7.536, 2.07], [6.058, 5.485, 7.19], [5.665, 2.236, 4.971], [1.187, 8.838, 10.291], [8.544, 10.762, 11.349], [8.442, 9.44, 8.447], [8.098, 3.17, 11.292], [10.165, 5.906, 2.956], [5.188, 7.954, 3.519], [8.468, 1.745, 6.81], [6.476, 11.26, 10.043], [2.394, 3.44, 7.202], [6.594, 3.204, 6.947], [6.83, 5.282, 10.759], [11.28, 2.842, 4.286], [8.628, 8.01, 1.129], [6.079, 0.419, 1.044], [5.527, 8.585, 8.877], [10.799, 1.685, 6.325], [3.192, 7.469, 10.769], [6.719, 8.764, 6.059], [10.476, 3.597, 9.451], [3.979, 0.676, 11.687], [6.224, 10.897, 3.715], [7.77, 5.588, 3.273], [3.219, 7.296, 5.538], [0.218, 9.526, 1.219], [2.472, 2.296, 11.003], [8.708, 10.129, 3.209], [6.682, 7.2, 1.975], [1.368, 11.719, 2.98], [6.361, 3.55, 3.057], [5.84, 2.651, 9.153], [3.444, 4.809, 4.073], [10.166, 11.656, 2.021], [8.982, 4.998, 6.116], [5.17, 6.099, 5.009], [1.955, 11.024, 8.591], [5.239, 5.899, 0.636], [8.883, 10.694, 5.535], [0.168, 6.383, 6.896], [11.04, 5.088, 4.976], [2.918, 11.423, 6.442], [4.166, 9.428, 6.057]]}}, "run_times": ["melt and quenches on learned NEPs in LAMMPS, and an anneal on PET-MAD-S 1.6, 6 runs (97 to 103 atoms): 2,375 to 4,471 s each on 4 vCPUs (AMD EPYC, Intel Xeon).", "r²SCAN+rVV10 relaxation in VASP, 6 runs (97 to 103 atoms): 594 to 1,537 s each on 16 vCPUs (AMD EPYC, Intel Xeon).", "r²SCAN response to a field in VASP, 4 runs (97 to 103 atoms): 884 to 2,926 s each on 16 vCPUs (AMD EPYC, Intel Xeon).", "r²SCAN+rVV10 force constants in VASP, 4 runs (97 to 103 atoms): 679 to 870 s each on 16 vCPUs (AMD EPYC, Intel Xeon).", "r²SCAN+rVV10 elastic constants in VASP, 6 runs (97 to 103 atoms): 878 to 1,336 s each on 16 vCPUs (AMD EPYC, Intel Xeon).", "HSE06 levels in VASP, 4 runs (97 to 103 atoms): 110 to 133 s each on 16 vCPUs (AMD EPYC, Intel Xeon).", "r²SCAN optical spectrum in VASP, 4 runs (97 to 103 atoms): 498 to 613 s each on 16 vCPUs (AMD EPYC)."]}